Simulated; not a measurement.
{"formula": "ScAuSi", "space_group": "P-62m", "property": "band gap", "method": {"name": "HSE06, without phonons or spin–orbit coupling, but for the values that name the coupling", "program": "dft", "known_error": "In our tests HSE06 closed several narrow gaps, of up to 0.3 eV, and an optical one of 0.75 eV. A zero can also be false where the real crystal has a lower symmetry."}, "values": {"band_gap_eV": 0.0, "band_gap_with_spin_orbit_eV": 0.0}, "structure": {"cell": {"a": 6.732, "c": 3.981}, "sites": [["Sc", "3f", 0.4147, 0, 0], ["Au", "3g", 0.7361, 0, 0.5], ["Si", "1a", 0, 0, 0], ["Si", "2d", "1/3", "2/3", 0.5]], "relaxed_in": "r²SCAN", "starting_structure": "a calculated one from the Open Quantum Materials Database"}, "ground_state": {"method": "r²SCAN", "program": "dft", "energy_above_hull_meV_per_atom": 9, "band_gap_eV": 0.0, "band_gap_with_spin_orbit_eV": 0.0, "magnetic_order": "none"}, "notes_on_the_results": {"notes": ["The valence and conduction bands overlap, by at least 0.26 eV.", "When HSE06 is made self-consistent with spin–orbit coupling, any gap is still under 0.05 eV.", "The remaining notes are on the crystal's structure and ground state.", "The crystal lies 9 meV per atom above another structure of this formula, a measured one (COD 1510292) in space group P-6m2."]}, "run_times": {"this_property": ["HSE06 single point with band energies (9 atoms, 112 k-points, bands at 5 k-points): 39 s on 16 vCPUs (Intel Xeon).", "HSE06+SOC single point with band energies (9 atoms, 112 k-points, bands at 2 k-points): 7.4 min on 16 vCPUs (Intel Xeon).", "Together these used 2.1 vCPU-hours."]}}